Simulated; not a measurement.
{"series": "Responses to fields and strains: AlN with n Zn on cation sites and n Zr on cation sites, in a cell of 48 formula units, as a film at +2% strain", "what_changes": "the number n", "about": "These values are gathered from the members' own records, and the series may have further members that aren't given here. A pair of members is compared in the methods that have both. The methods disagree on it if two put it in opposite orders, each by more than any stated margin, and it's otherwise too close to tell if one is within that margin. Signs are counted likewise. A percentage is null where the mean size is within the margin. Agreement between methods doesn't show that they're right.", "quantities": [{"quantity": "the wurtzite phase's static permittivity along c", "methods_and_checks": ["DFT, for one domain at 0 K, from structures that the learned potential PET-MAD proposed. Each functional has its own relaxations. Against measurements, the static permittivity of stress-free cells in r²SCAN+rVV10 had errors of −35 to +15% (9 values) in AlN and its alloys."], "members": [{"member": "n = 0 (Al48N48)", "r²SCAN+rVV10": 9.54, "r²SCAN": 9.54, "PBEsol": 10.27, "LDA": 9.99}, {"member": "n = 4 (Al40Zn4Zr4N48)", "r²SCAN+rVV10": 12.35, "r²SCAN": 12.39, "PBEsol": 13.39, "LDA": 13.02}, {"member": "n = 8 (Al32Zn8Zr8N48)", "r²SCAN+rVV10": 15.0, "r²SCAN": 15.05, "PBEsol": 16.35, "LDA": 15.93}], "agreement": {"margin": 0.05, "all methods": {"on_each_member's_sign": {"agree": 3, "disagree": 0}, "on_each_pair's_order": {"agree": 3, "disagree": 0}}, "r²SCAN against r²SCAN+rVV10": {"on_each_member's_sign": {"agree": 3, "disagree": 0}, "on_each_pair's_order": {"agree": 3, "disagree": 0}, "mean_difference": 0.03, "mean_absolute_difference_as_percent_of_the_mean_size": 0.2, "mean_absolute_difference_in_changes_between_members_as_percent_of_their_mean_size": 0.9}, "PBEsol against r²SCAN+rVV10": {"on_each_member's_sign": {"agree": 3, "disagree": 0}, "on_each_pair's_order": {"agree": 3, "disagree": 0}, "mean_difference": 1.04, "mean_absolute_difference_as_percent_of_the_mean_size": 8.5, "mean_absolute_difference_in_changes_between_members_as_percent_of_their_mean_size": 11.4}, "LDA against r²SCAN+rVV10": {"on_each_member's_sign": {"agree": 3, "disagree": 0}, "on_each_pair's_order": {"agree": 3, "disagree": 0}, "mean_difference": 0.683, "mean_absolute_difference_as_percent_of_the_mean_size": 5.6, "mean_absolute_difference_in_changes_between_members_as_percent_of_their_mean_size": 8.8}}}, {"quantity": "the wurtzite phase's e33, in C/m²", "methods_and_checks": ["DFT, for one domain at 0 K, from structures that the learned potential PET-MAD proposed. Each functional has its own relaxations. Against measurements, the constants e of stress-free cells in r²SCAN+rVV10 had errors of −13 to +24% (14 values) in AlN and its alloys."], "members": [{"member": "n = 0 (Al48N48)", "r²SCAN+rVV10": 1.9, "r²SCAN": 1.85, "PBEsol": 2.0, "LDA": 2.07}, {"member": "n = 4 (Al40Zn4Zr4N48)", "r²SCAN+rVV10": 2.23, "r²SCAN": 2.16, "PBEsol": 2.38, "LDA": 2.47}, {"member": "n = 8 (Al32Zn8Zr8N48)", "r²SCAN+rVV10": 2.65, "r²SCAN": 2.57, "PBEsol": 2.85, "LDA": 2.93}], "agreement": {"margin": 0.015, "all methods": {"on_each_member's_sign": {"agree": 3, "disagree": 0}, "on_each_pair's_order": {"agree": 3, "disagree": 0}}, "r²SCAN against r²SCAN+rVV10": {"on_each_member's_sign": {"agree": 3, "disagree": 0}, "on_each_pair's_order": {"agree": 3, "disagree": 0}, "mean_difference": -0.0667, "mean_absolute_difference_as_percent_of_the_mean_size": 2.9, "mean_absolute_difference_in_changes_between_members_as_percent_of_their_mean_size": 4.0}, "PBEsol against r²SCAN+rVV10": {"on_each_member's_sign": {"agree": 3, "disagree": 0}, "on_each_pair's_order": {"agree": 3, "disagree": 0}, "mean_difference": 0.15, "mean_absolute_difference_as_percent_of_the_mean_size": 6.6, "mean_absolute_difference_in_changes_between_members_as_percent_of_their_mean_size": 13.3}, "LDA against r²SCAN+rVV10": {"on_each_member's_sign": {"agree": 3, "disagree": 0}, "on_each_pair's_order": {"agree": 3, "disagree": 0}, "mean_difference": 0.23, "mean_absolute_difference_as_percent_of_the_mean_size": 10.2, "mean_absolute_difference_in_changes_between_members_as_percent_of_their_mean_size": 14.7}}}, {"quantity": "the wurtzite phase's d33 with its plane clamped, in pm/V", "methods_and_checks": ["DFT, for one domain at 0 K, from structures that the learned potential PET-MAD proposed. Each functional has its own relaxations. Against measurements, the constants d of stress-free cells in r²SCAN+rVV10 had errors of −22 to +28% (9 values) in AlN and its alloys."], "members": [{"member": "n = 0 (Al48N48)", "r²SCAN+rVV10": 5.85, "r²SCAN": 5.7, "PBEsol": 6.8, "LDA": 6.71}, {"member": "n = 4 (Al40Zn4Zr4N48)", "r²SCAN+rVV10": 8.31, "r²SCAN": 8.0, "PBEsol": 9.83, "LDA": 9.78}, {"member": "n = 8 (Al32Zn8Zr8N48)", "r²SCAN+rVV10": 11.85, "r²SCAN": 11.49, "PBEsol": 14.16, "LDA": 13.72}], "agreement": {"margin": 0.05, "all methods": {"on_each_member's_sign": {"agree": 3, "disagree": 0}, "on_each_pair's_order": {"agree": 3, "disagree": 0}}, "r²SCAN against r²SCAN+rVV10": {"on_each_member's_sign": {"agree": 3, "disagree": 0}, "on_each_pair's_order": {"agree": 3, "disagree": 0}, "mean_difference": -0.273, "mean_absolute_difference_as_percent_of_the_mean_size": 3.2, "mean_absolute_difference_in_changes_between_members_as_percent_of_their_mean_size": 3.5}, "PBEsol against r²SCAN+rVV10": {"on_each_member's_sign": {"agree": 3, "disagree": 0}, "on_each_pair's_order": {"agree": 3, "disagree": 0}, "mean_difference": 1.59, "mean_absolute_difference_as_percent_of_the_mean_size": 18.4, "mean_absolute_difference_in_changes_between_members_as_percent_of_their_mean_size": 22.7}, "LDA against r²SCAN+rVV10": {"on_each_member's_sign": {"agree": 3, "disagree": 0}, "on_each_pair's_order": {"agree": 3, "disagree": 0}, "mean_difference": 1.4, "mean_absolute_difference_as_percent_of_the_mean_size": 16.1, "mean_absolute_difference_in_changes_between_members_as_percent_of_their_mean_size": 16.8}}}, {"quantity": "the wurtzite phase's thickness coupling kt², in %", "methods_and_checks": ["DFT, for one domain at 0 K, from structures that the learned potential PET-MAD proposed. Each functional has its own relaxations. Against measurements, the coupling of stress-free cells in r²SCAN+rVV10 had errors of −4 to +94% (7 values) in AlN and its alloys."], "members": [{"member": "n = 0 (Al48N48)", "r²SCAN+rVV10": 11.6, "r²SCAN": 11.1, "PBEsol": 13.0, "LDA": 13.6}, {"member": "n = 4 (Al40Zn4Zr4N48)", "r²SCAN+rVV10": 14.5, "r²SCAN": 13.6, "PBEsol": 16.5, "LDA": 17.3}, {"member": "n = 8 (Al32Zn8Zr8N48)", "r²SCAN+rVV10": 19.1, "r²SCAN": 18.2, "PBEsol": 21.8, "LDA": 22.2}], "agreement": {"margin": 0.15, "all methods": {"on_each_member's_sign": {"agree": 3, "disagree": 0}, "on_each_pair's_order": {"agree": 3, "disagree": 0}}, "r²SCAN against r²SCAN+rVV10": {"on_each_member's_sign": {"agree": 3, "disagree": 0}, "on_each_pair's_order": {"agree": 3, "disagree": 0}, "mean_difference": -0.767, "mean_absolute_difference_as_percent_of_the_mean_size": 5.1, "mean_absolute_difference_in_changes_between_members_as_percent_of_their_mean_size": 5.3}, "PBEsol against r²SCAN+rVV10": {"on_each_member's_sign": {"agree": 3, "disagree": 0}, "on_each_pair's_order": {"agree": 3, "disagree": 0}, "mean_difference": 2.03, "mean_absolute_difference_as_percent_of_the_mean_size": 13.5, "mean_absolute_difference_in_changes_between_members_as_percent_of_their_mean_size": 17.3}, "LDA against r²SCAN+rVV10": {"on_each_member's_sign": {"agree": 3, "disagree": 0}, "on_each_pair's_order": {"agree": 3, "disagree": 0}, "mean_difference": 2.63, "mean_absolute_difference_as_percent_of_the_mean_size": 17.5, "mean_absolute_difference_in_changes_between_members_as_percent_of_their_mean_size": 14.7}}}, {"quantity": "the wurtzite phase's C33, in GPa", "methods_and_checks": ["DFT, for one domain at 0 K, from structures that the learned potential PET-MAD proposed. Each functional has its own relaxations. Against measurements, the stiffness of stress-free cells in r²SCAN+rVV10 had errors of −16 to +14% (19 values) in AlN and its alloys."], "members": [{"member": "n = 0 (Al48N48)", "r²SCAN+rVV10": 324.0, "r²SCAN": 325.0, "PBEsol": 295.0, "LDA": 308.0}, {"member": "n = 4 (Al40Zn4Zr4N48)", "r²SCAN+rVV10": 269.0, "r²SCAN": 270.0, "PBEsol": 243.0, "LDA": 253.0}, {"member": "n = 8 (Al32Zn8Zr8N48)", "r²SCAN+rVV10": 224.0, "r²SCAN": 224.0, "PBEsol": 201.0, "LDA": 213.0}], "agreement": {"margin": 1.5, "all methods": {"on_each_member's_sign": {"agree": 3, "disagree": 0}, "on_each_pair's_order": {"agree": 3, "disagree": 0}}, "r²SCAN against r²SCAN+rVV10": {"on_each_member's_sign": {"agree": 3, "disagree": 0}, "on_each_pair's_order": {"agree": 3, "disagree": 0}, "mean_difference": 0.667, "mean_absolute_difference_as_percent_of_the_mean_size": 0.2, "mean_absolute_difference_in_changes_between_members_as_percent_of_their_mean_size": 1.0}, "PBEsol against r²SCAN+rVV10": {"on_each_member's_sign": {"agree": 3, "disagree": 0}, "on_each_pair's_order": {"agree": 3, "disagree": 0}, "mean_difference": -26.0, "mean_absolute_difference_as_percent_of_the_mean_size": 9.5, "mean_absolute_difference_in_changes_between_members_as_percent_of_their_mean_size": 6.0}, "LDA against r²SCAN+rVV10": {"on_each_member's_sign": {"agree": 3, "disagree": 0}, "on_each_pair's_order": {"agree": 3, "disagree": 0}, "mean_difference": -14.3, "mean_absolute_difference_as_percent_of_the_mean_size": 5.3, "mean_absolute_difference_in_changes_between_members_as_percent_of_their_mean_size": 5.0}}}]}